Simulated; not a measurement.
{"formula": "LaY9Si8", "space_group": "P2_1", "property": "Bader charges", "method": {"name": "r²SCAN, with Bader's analysis of the density", "program": "our DFT code", "known_error": "In our tests on over 100 crystals, our DFT code's and VASP's mean charges of an element differed by 0.01 e in the median, and by about 0.3 e at most, in perchlorates, where our DFT code's match a calculation with all the electrons."}, "notes": ["Sites are numbered by element in the order of the structure's list, and are given only where an element's atoms differ by 0.05 e or more.", "A Bader charge is not an oxidation state: in a salt it's usually smaller, and in an alloy it also counts how the atoms share the space.", "Our own script averages the atoms' charges, and gives any maximum of the density on a bond between two like atoms of a non-metal or metalloid to those atoms.", "Electrons between the atoms, as in an electride, count as an atom's unless the density has a maximum there."], "caution": "The crystal's structure or ground state is in some doubt; see the notes after the results.", "values": {"mean_charges_e": {"La": 1.29, "Y": 1.53, "Si": -1.88}, "charges_of_unlike_sites_e": {"Y1": 1.56, "Y2": 1.53, "Y3": 1.53, "Y4": 1.49, "Y5": 1.48, "Y6": 1.53, "Y7": 1.54, "Y8": 1.57, "Y9": 1.56, "Si1": -1.82, "Si2": -2.0, "Si3": -1.85, "Si4": -1.85, "Si5": -1.84, "Si6": -1.84, "Si7": -1.95, "Si8": -1.91}, "mean_basin_volumes_Å3": {"La": 24.6, "Y": 17.2, "Si": 31.1}}, "structure": {"cell": {"a": 7.743, "b": 7.511, "c": 14.729, "beta": 90.43}, "sites": [["La", "2a", 0.0713, 0.0076, 0.1565], ["Y", "2a", 0.0666, 0.0136, 0.8498], ["Y", "2a", 0.0698, 0.2944, 0.3726], ["Y", "2a", 0.0748, 0.2908, 0.6255], ["Y", "2a", 0.2393, 0.3367, 0.9997], ["Y", "2a", 0.2607, 0.6222, 0.4996], ["Y", "2a", 0.4295, 0.6658, 0.1276], ["Y", "2a", 0.4285, 0.6683, 0.8703], ["Y", "2a", 0.4352, 0.9472, 0.6495], ["Y", "2a", 0.4341, 0.9445, 0.3525], ["Si", "2a", 0.1272, 0.7206, 0.9982], ["Si", "2a", 0.1455, 0.9946, 0.5], ["Si", "2a", 0.2216, 0.6251, 0.2913], ["Si", "2a", 0.2308, 0.6176, 0.7047], ["Si", "2a", 0.2771, 0.3469, 0.21], ["Si", "2a", 0.2835, 0.3369, 0.7877], ["Si", "2a", 0.3595, 0.9626, 0.9991], ["Si", "2a", 0.3765, 0.2391, 0.4992]], "relaxed_in": "r²SCAN", "starting_structure": "a calculated one from the Materials Project"}, "ground_state": {"method": "r²SCAN", "program": "our DFT code", "energy_above_hull_meV_per_atom": 11, "magnetic_order": "ferromagnetic", "kind_of_order_is_decided_in_this_method": false}, "notes_on_the_results": {"notes": ["The remaining notes are on the crystal's structure and ground state.", "The magnetic order is undecided, since the lowest states are too close to rank with confidence. DFT often gives a metal weak moments that the real one lacks, so this one's may not be real."]}, "run_times": {"this_property": ["Our DFT code, r²SCAN single point with Bader charges (36 atoms, 120 k-points, spin-polarised): 6.7 min on 16 vCPUs (AMD EPYC)."]}}